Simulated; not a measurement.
{"title": "Si₂H₆(g) → SiH₃* + SiH₃*, at neighbouring atoms of two dimers in one row (bare Si and bare Si) on otherwise H-covered Si(001)-2×1", "sort": "dissociative adsorption", "process": "epitaxy on Si from the vapour, or its doping, pretreatment or contamination", "equation": "Si₂H₆(g) → SiH₃* + SiH₃*", "surface": "H-covered Si(001)-2×1: rows of dimers, eight to a cell. Each dangling bond bears H, except at the reacting site. The site is neighbouring atoms of two dimers in one row (Si and Si), which are bare. What it costs to uncover a site isn't counted. In the equation, * marks a group on the surface.", "molecules": ["disilane"], "series": [{"series": "dissociative adsorption, as the site changes (reaction: Si₂H₆(g) → SiH₃* + SiH₃*; crystal: Si; face: (001)-2×1; cover of the other sites: H)", "what_changes": "the site", "here": "at neighbouring atoms of two dimers in one row (bare Si and bare Si)"}, {"series": "dissociative adsorption, as the site's atoms change (reaction: Si₂H₆(g) → SiH₃* + SiH₃*; crystal: Si; face: (001)-2×1; cover of the other sites: H; site: neighbouring atoms of two dimers in one row)", "what_changes": "the site's atoms", "here": "at neighbouring atoms of two dimers in one row (bare Si and bare Si)"}, {"series": "dissociative adsorption, as the reaction changes (crystal: Si; face: (001)-2×1; cover of the other sites: H; at neighbouring atoms of two dimers in one row (bare Si and bare Si))", "what_changes": "the reaction", "here": "Si₂H₆(g) → SiH₃* + SiH₃*"}], "method": {"slab": "The slab has 7 atomic layers, and was built at the bulk's r²SCAN+rVV10 lattice constants. Its lowest two layers are held, as is the underside's ending of H. The top's reconstruction and cover were chosen, and weren't tested against others. For this record DFT relaxed all but the 64 held atoms of the slab's 158 (Si₁₁₂H₄₆), in a periodic cell of 15.37 by 15.37 Å at 90° (2.36 nm²) that is 27.5 Å high.", "dft": "Plane-wave PAW DFT in our DFT code, with a cutoff of 510 eV (around which the plane waves fade out), the single k-point (0.25, 0.25), Gaussian smearing of 0.02 eV and a dipole correction. Each gas is one molecule in a box, at the same cutoff. Structures were converged on r²SCAN+rVV10's own forces, to 0.03 eV/Å unless a doubt says otherwise, by our optimiser, in which a learned potential only chooses the next point. Each energy is then a single point with a search for lower electronic states, magnetic ones included. The values in HSE06-D3(BJ), rev-vdW-DF2 and RPBE are such single points on r²SCAN+rVV10's structures, and not those methods' own minima or saddles. RPBE has no dispersion term, so can put a state that dispersion binds, as it does a large adsorbed molecule, far too high.", "search": "Paths were searched with the potential PET-MAD (PET-MAD-S 1.6, learned from r²SCAN without spin), with D3(BJ) added. From 2 choices of reacting atoms it relaxed 112 poses with the bonds half made, tried to climb from 18 of them to saddles, and drove the bonds from 10 other starts, and found 10 paths, repeats included. 2 of the lowest paths were then tried in DFT. The record gives one that runs downhill from the gas if there is one, and otherwise the lowest, preferring those without side reactions. Each saddle has a negative curvature in DFT, and was followed down on both sides. A lower path, or another reaction altogether, may exist. Any barrier between the gas and the path's start wasn't searched for in DFT.", "zero_point_terms": "They are harmonic, from the vibrations of 17 atoms at and around the reacting bonds, with all the others held. Each is for r²SCAN+rVV10's own states, and needn't suit a method whose value is between others."}, "known_errors": ["This sort of step missed our check against measurements. Against 3 measured activation energies of hydrides' and HCl's sticking on Si(001) and Ge(001), with zero-point terms added and the lowest of our mechanisms for each, r²SCAN+rVV10 was off by 0.33 eV on average (98% of their mean size), and too low in each. On the same structures the error was 0.26 eV (77%) in HSE06-D3(BJ), 0.21 eV (62%) in rev-vdW-DF2, 0.19 eV (57%) in RPBE. An apparent activation energy of sticking is only a rough measure of the saddle's energy from the gas.", "In 94 random steps of this kind, a second search with two to four times the tries found a path more than 0.1 eV lower, or one with no barrier, in 6, where barriers averaged 1.0 eV. Six slower ones hadn't ended, and neither search can find a mechanism that wasn't among its routes.", "On our structures, mostly of non-metals, VASP's single points repeated 133 of r²SCAN+rVV10's barriers to 0.008 eV on average (1% of their mean size), and 159 reaction energies to 0.012 eV (1%). A finer k-mesh moved such values by under 0.01 eV on average (under 1%), and by 0.17 eV at most.", "Energies are electronic ones, extrapolated to no smearing, with no zero-point, thermal or entropy terms and no spin–orbit coupling. They hold for this slab and coverage, and the slab's size wasn't varied for this case."], "reacting_bonds": {"site_and_mechanism": "SiH₃ goes to a surface Si atom and SiH₃ to the other", "bonds_to_form": ["Si159–Si11", "Si160–Si15"], "bonds_to_break": ["Si159–Si160"]}, "outcome": "One saddle was found on the path.", "values": [{"quantity": "barrier", "definition": "The energy of the saddle less that of the path's start.", "eV": {"r²SCAN+rVV10": 0.29, "HSE06-D3(BJ)": 0.29, "rev-vdW-DF2": 0.14, "RPBE": 0.3}, "agreement": "The slab's 3 methods with dispersion span 0.15 eV, or 52% of r²SCAN+rVV10's value.", "zero_point_term_to_add_eV": {"r²SCAN+rVV10": -0.01}}, {"quantity": "saddle's energy from the gas", "definition": "The energy of the saddle less that of the reactants apart. It's negative where the saddle lies below the gas's level.", "eV": {"r²SCAN+rVV10": -0.09, "HSE06-D3(BJ)": -0.3, "rev-vdW-DF2": -0.29, "RPBE": 0.54}, "agreement": "The slab's 3 methods with dispersion agree on the sign, and span 0.21 eV. RPBE, without dispersion, has the opposite sign to r²SCAN+rVV10.", "zero_point_term_to_add_eV": {"r²SCAN+rVV10": 0.01}}, {"quantity": "reverse barrier", "definition": "The energy of the saddle less that of the path's end.", "eV": {"r²SCAN+rVV10": 2.65, "HSE06-D3(BJ)": 2.68, "rev-vdW-DF2": 2.46, "RPBE": 2.62}, "agreement": "The slab's 3 methods with dispersion span 0.22 eV, or 8% of r²SCAN+rVV10's value.", "zero_point_term_to_add_eV": {"r²SCAN+rVV10": -0.04}}, {"quantity": "largest rise", "definition": "Each method's own largest rise from one state to a later one, between the reactants and the products, among the states that it calculated. In r²SCAN+rVV10 it's from the path's start to the saddle.", "eV": {"r²SCAN+rVV10": 0.29, "HSE06-D3(BJ)": 0.29, "rev-vdW-DF2": 0.14, "RPBE": 0.54}, "agreement": "The slab's 3 methods with dispersion span 0.15 eV, or 52% of r²SCAN+rVV10's value.", "zero_point_term_to_add_eV": {"r²SCAN+rVV10": -0.01}}, {"quantity": "adsorption energy", "definition": "The energy of the path's start less that of the reactants apart. It's negative where the gas binds, before it reacts. Only places near the reacting sites were searched.", "eV": {"r²SCAN+rVV10": -0.38, "HSE06-D3(BJ)": -0.58, "rev-vdW-DF2": -0.43, "RPBE": 0.24}, "agreement": "The slab's 3 methods with dispersion agree on the sign, and span 0.20 eV, or 53% of r²SCAN+rVV10's value. RPBE, without dispersion, has the opposite sign to r²SCAN+rVV10.", "zero_point_term_to_add_eV": {"r²SCAN+rVV10": 0.02}}, {"quantity": "reaction energy", "definition": "The energy of the path's end less that of the reactants apart. It's negative where the step releases energy. The product is the minimum in which this path ends, and may not be the lowest.", "eV": {"r²SCAN+rVV10": -2.74, "HSE06-D3(BJ)": -2.97, "rev-vdW-DF2": -2.75, "RPBE": -2.09}, "agreement": "The slab's 3 methods with dispersion agree on the sign, and span 0.23 eV, or 8% of r²SCAN+rVV10's value. RPBE, without dispersion, has the same sign as r²SCAN+rVV10.", "zero_point_term_to_add_eV": {"r²SCAN+rVV10": 0.05}}], "rate_constants": {"about": "log₁₀ of rates in s⁻¹ over one saddle at one site, by harmonic transition-state theory. Each takes its method's energies, and r²SCAN+rVV10's quantum vibrations of the atoms that the zero-point terms cover, with those under 50 cm⁻¹ raised to that. The spread is that of the methods with dispersion. It isn't the whole error, since tunnelling, other paths, anharmonic motion and the other atoms' entropy are left out. None is given where a barrier is too low for the theory, or from a molecule that the method binds by under 3kT. They haven't been checked against measurements, and aren't rates of growth or etching.", "tables": [{"of": "From the gas over the saddle. It's for a free site and an ideal gas at 1 Torr, and holds while adsorbed molecules mostly desorb again. None is given where they would mostly fill the site.", "rates": [{"celsius": 400, "log10_per_second": {"r²SCAN+rVV10": 2.1, "HSE06-D3(BJ)": 3.6, "rev-vdW-DF2": 3.5, "RPBE": -2.7}, "spread_in_decades": 1.5}, {"celsius": 600, "log10_per_second": {"r²SCAN+rVV10": 2.1, "HSE06-D3(BJ)": 3.3, "rev-vdW-DF2": 3.2, "RPBE": -1.5}, "spread_in_decades": 1.2}, {"celsius": 800, "log10_per_second": {"r²SCAN+rVV10": 2.1, "HSE06-D3(BJ)": 3.1, "rev-vdW-DF2": 3.1, "RPBE": -0.8}, "spread_in_decades": 1.0}, {"celsius": 1000, "log10_per_second": {"r²SCAN+rVV10": 2.2, "HSE06-D3(BJ)": 3.0, "rev-vdW-DF2": 3.0, "RPBE": -0.3}, "spread_in_decades": 0.8}]}, {"of": "From the path's start over the saddle. The molecule can desorb instead, so this doesn't rank gases by how readily they react.", "rates": [{"celsius": 400, "log10_per_second": {"r²SCAN+rVV10": 9.5, "HSE06-D3(BJ)": 9.5, "rev-vdW-DF2": 10.6, "RPBE": null}, "spread_in_decades": 1.1}, {"celsius": 600, "log10_per_second": {"r²SCAN+rVV10": 10.0, "HSE06-D3(BJ)": 10.0, "rev-vdW-DF2": 10.9, "RPBE": null}, "spread_in_decades": 0.9}, {"celsius": 800, "log10_per_second": {"r²SCAN+rVV10": 10.3, "HSE06-D3(BJ)": 10.3, "rev-vdW-DF2": 11.0, "RPBE": null}, "spread_in_decades": 0.7}, {"celsius": 1000, "log10_per_second": {"r²SCAN+rVV10": 10.5, "HSE06-D3(BJ)": 10.5, "rev-vdW-DF2": 11.1, "RPBE": null}, "spread_in_decades": 0.6}]}, {"of": "Backwards from the path's end over the saddle.", "rates": [{"celsius": 400, "log10_per_second": {"r²SCAN+rVV10": -7.1, "HSE06-D3(BJ)": -7.3, "rev-vdW-DF2": -5.7, "RPBE": -6.9}, "spread_in_decades": 1.6}, {"celsius": 600, "log10_per_second": {"r²SCAN+rVV10": -2.6, "HSE06-D3(BJ)": -2.7, "rev-vdW-DF2": -1.5, "RPBE": -2.4}, "spread_in_decades": 1.2}, {"celsius": 800, "log10_per_second": {"r²SCAN+rVV10": 0.3, "HSE06-D3(BJ)": 0.2, "rev-vdW-DF2": 1.2, "RPBE": 0.4}, "spread_in_decades": 1.0}, {"celsius": 1000, "log10_per_second": {"r²SCAN+rVV10": 2.2, "HSE06-D3(BJ)": 2.1, "rev-vdW-DF2": 3.0, "RPBE": 2.3}, "spread_in_decades": 0.9}]}]}, "notes": ["HSE06-D3(BJ)'s values are less sure, since the program warned of the saddle (dispersion reference change)."], "states": {"about": "All of these are r²SCAN+rVV10's, unless a key names another method. An atom's number is its place in the cell, and a bonded neighbour is any atom within about 1.3 times the sum of the covalent radii, which at a saddle can be a mere contact. Energies count from the surface before the step, with any arriving gas far away. An imaginary wavenumber is from DFT's curvature along a direction that the optimiser's model gave, so its size is a lower limit. Stiff vibrations are the harmonic ones above 1300 cm⁻¹, of the atoms around the reacting bonds alone. Bader's charges are left out where their basins were doubtful, and on a slab with covalent bonds between like atoms, where their signs can mislead. Löwdin's are on another scale, and are too positive by the electrons that their orbitals miss, as their mean shows. Atoms' moments are Hirshfeld's. A slab's gap and edges are those of the whole thin slab at its k-points, surface states and underside included, so they aren't the material's own. Those points omit Γ, so they can overstate even the slab's gap, and serve only to compare states. Where a molecule has no bound empty level, its LUMO is a state of its box. The dipole is the whole cell's, and is positive where its positive end is on top.", "in_order": [{"state": "the surface before the step", "is": "a minimum", "stiff_vibrations_per_cm": [2157, 2160], "bonded_neighbours_Å": {"Si11": "Si27 2.34, Si23 2.34, Si12 2.40", "Si15": "Si31 2.34, Si27 2.34, Si16 2.40"}, "loewdin_charges_e": {"Si11": 0.03, "Si15": 0.02, "mean of all atoms": 0.04}, "moments_muB": {"cell": 0.0, "Si15": -0.57, "Si11": 0.57}, "gap_eV": {"r²SCAN+rVV10": 1.24, "HSE06-D3(BJ)": 1.55}, "band_edges_from_the_vacuum_eV": {"r²SCAN+rVV10": {"highest_filled": -5.13, "lowest_empty": -3.89}, "HSE06-D3(BJ)": {"highest_filled": -5.3, "lowest_empty": -3.74}}, "dipole_e_Å": 0.19}, {"state": "the arriving gas", "is": "a molecule of Si₂H₆", "lengths_Å": {"Si159–Si160": 2.34}, "stiff_vibrations_per_cm": [2209, 2214, 2215, 2216, 2224, 2225], "bonded_neighbours_Å": {"Si159": "H164 1.48, H165 1.48, H166 1.48, Si160 2.34", "Si160": "H163 1.48, H162 1.48, H161 1.48, Si159 2.34"}, "loewdin_charges_e": {"Si159": 0.4, "Si160": 0.4, "mean of all atoms": 0.05}, "homo_lumo_gap_eV": {"r²SCAN+rVV10": 7.19, "HSE06-D3(BJ)": 7.45}}, {"state": "the path's start", "is": "a minimum", "energy_eV": -0.38, "lengths_Å": {"Si159–Si11": 3.72, "Si160–Si15": 3.68, "Si159–Si160": 2.34}, "stiff_vibrations_per_cm": [2157, 2160, 2188, 2193, 2195, 2204, 2208, 2215], "bonded_neighbours_Å": {"Si11": "Si27 2.34, Si23 2.34, Si12 2.40", "Si15": "Si27 2.34, Si31 2.34, Si16 2.40", "Si159": "H166 1.48, H164 1.49, H165 1.49, Si160 2.34", "Si160": "H162 1.49, H163 1.49, H161 1.49, Si159 2.34"}, "loewdin_charges_e": {"Si11": 0.01, "Si15": 0.02, "Si159": 0.38, "Si160": 0.37, "mean of all atoms": 0.04}, "moments_muB": {"cell": 0.0, "Si11": 0.51, "Si15": -0.5}, "gap_eV": {"r²SCAN+rVV10": 1.21, "HSE06-D3(BJ)": 1.52}, "dipole_e_Å": 0.2}, {"state": "the saddle", "is": "a saddle", "energy_eV": -0.09, "lengths_Å": {"Si159–Si11": 3.04, "Si160–Si15": 2.89, "Si159–Si160": 2.38}, "angles_deg": {"Si160–Si159–Si11": 84, "Si159–Si160–Si15": 81}, "imaginary_wavenumber_per_cm": 246, "stiff_vibrations_per_cm": [2069, 2097, 2157, 2164, 2165, 2190, 2196, 2237], "bonded_neighbours_Å": {"Si11": "Si27 2.33, Si23 2.37, Si12 2.41", "Si15": "Si27 2.32, Si31 2.36, Si16 2.41, Si160 2.89", "Si159": "H164 1.48, H166 1.48, H165 1.50, Si160 2.38", "Si160": "H163 1.49, H162 1.49, H161 1.51, Si159 2.38, Si15 2.89"}, "loewdin_charges_e": {"Si11": -0.02, "Si15": 0.04, "Si159": 0.37, "Si160": 0.35, "mean of all atoms": 0.04}, "moments_muB": {"cell": 0.0, "Si11": 0.14, "Si15": -0.12}, "gap_eV": {"r²SCAN+rVV10": 0.99, "HSE06-D3(BJ)": 1.31}, "dipole_e_Å": 0.09}, {"state": "the path's end", "is": "a minimum", "energy_eV": -2.74, "lengths_Å": {"Si159–Si11": 2.34, "Si160–Si15": 2.35, "Si159–Si160": 4.1}, "stiff_vibrations_per_cm": [2148, 2156, 2192, 2199, 2201, 2211, 2212, 2217], "bonded_neighbours_Å": {"Si11": "Si159 2.34, Si27 2.36, Si23 2.36, Si12 2.41", "Si15": "Si160 2.35, Si27 2.36, Si31 2.36, Si16 2.41", "Si159": "H165 1.49, H166 1.49, H164 1.49, Si11 2.34", "Si160": "H162 1.49, H161 1.49, H163 1.49, Si15 2.35"}, "loewdin_charges_e": {"Si11": 0.0, "Si15": -0.01, "Si159": 0.41, "Si160": 0.4, "mean of all atoms": 0.04}, "gap_eV": {"r²SCAN+rVV10": 1.97, "HSE06-D3(BJ)": 2.43}, "dipole_e_Å": 0.2}]}, "structures": {"about": "Positions in Å of the reacting groups and the atoms that hold them, with the vacuum along +z. The slab is periodic in its plane, so two bonded atoms may be printed a cell apart. The minima and saddles are r²SCAN+rVV10's.", "the path's start": "Si11 8.42 7.68 14.93; Si12 10.82 7.68 14.98; Si15 8.44 11.54 14.91; Si16 10.83 11.54 14.98; Si23 7.79 5.75 13.76; Si27 7.77 9.61 13.78; Si31 7.79 13.47 13.76; Si159 8.26 9.43 18.21; Si160 6.17 10.20 17.49; H161 5.13 9.74 18.44; H162 6.14 11.69 17.45; H163 5.82 9.68 16.14; H164 9.32 9.62 17.18; H165 8.65 10.21 19.41; H166 8.20 8.00 18.59", "the saddle": "Si11 8.41 7.77 14.99; Si12 10.82 7.67 14.97; Si15 8.41 11.46 14.91; Si16 10.82 11.53 14.98; Si23 7.79 5.80 13.82; Si27 7.80 9.59 13.68; Si31 7.78 13.44 13.80; Si159 8.65 9.32 17.59; Si160 6.62 10.35 16.89; H161 5.94 9.63 18.03; H162 6.38 11.78 17.25; H163 5.87 9.92 15.69; H164 9.95 9.54 16.91; H165 8.67 10.31 18.73; H166 8.57 8.00 18.27", "the path's end": "Si11 8.40 7.69 15.00; Si12 10.81 7.69 14.97; Si15 8.38 11.54 15.00; Si16 10.79 11.53 15.00; Si23 7.80 5.77 13.76; Si27 7.80 9.61 13.77; Si31 7.80 13.45 13.75; Si159 7.72 7.55 17.23; Si160 7.31 11.62 17.09; H161 6.33 10.51 17.19; H162 8.26 11.53 18.23; H163 6.56 12.90 17.19; H164 8.28 6.30 17.81; H165 8.25 8.70 18.01; H166 6.24 7.52 17.35"}, "run_times": ["relaxations with the learned potential PET-MAD and D3(BJ) (158 atoms): 51 s on 8 vCPUs (AMD EPYC).", "r²SCAN+rVV10 relaxation in our DFT code, with the learned potential PET-MAD choosing the steps, 7 runs (158 to 166 atoms): 43 to 329 s each on 16 vCPUs (AMD EPYC, Intel Xeon).", "r²SCAN+rVV10 single point in our DFT code, with a search for lower electronic states, 10 runs (158 to 166 atoms): 174 to 420 s each on 16 vCPUs (AMD EPYC).", "search for the step's paths with the learned potential PET-MAD and D3(BJ) (166 atoms): 6,468 s on 16 vCPUs (AMD EPYC).", "r²SCAN+rVV10 relaxation of a molecule in our DFT code, with the learned potential PET-MAD choosing the steps (8 atoms): 16 s on 8 vCPUs (AMD EPYC).", "r²SCAN+rVV10 single point of a molecule in our DFT code, with a search for lower electronic states (8 atoms): 25 s on 8 vCPUs (AMD EPYC).", "r²SCAN+rVV10 search for saddles and their ends in our DFT code, with the learned potential PET-MAD choosing the steps (166 atoms): 2,164 s on 16 vCPUs (AMD EPYC).", "rev-vdW-DF2 single point of a molecule in our DFT code, with a search for lower electronic states (8 atoms): 11 s on 8 vCPUs (AMD EPYC).", "RPBE single point of a molecule in our DFT code, with a search for lower electronic states (8 atoms): 6 s on 8 vCPUs (AMD EPYC).", "HSE06-D3(BJ) single point of a molecule in our DFT code, with a search for lower electronic states (8 atoms): 13 s on 8 vCPUs (AMD EPYC).", "rev-vdW-DF2 single point in our DFT code, with a search for lower electronic states (158 atoms): 150 s on 16 vCPUs (AMD EPYC).", "RPBE single point in our DFT code, with a search for lower electronic states (158 atoms): 111 s on 16 vCPUs (AMD EPYC).", "HSE06-D3(BJ) single point in our DFT code, with a search for lower electronic states (158 atoms): 21 s on one H200.", "rev-vdW-DF2 single points on 3 structures in our DFT code, with a search for lower electronic states (166 atoms): 507 s on 16 vCPUs (AMD EPYC).", "RPBE single points on 3 structures in our DFT code, with a search for lower electronic states (166 atoms): 297 s on 16 vCPUs (AMD EPYC).", "HSE06-D3(BJ) single points on 3 structures in our DFT code, with a search for lower electronic states (166 atoms): 68 s on one H200.", "r²SCAN+rVV10 force constants by finite differences in our DFT code, 4 runs (158 to 166 atoms): 1,114 to 5,825 s each on 16 vCPUs (AMD EPYC).", "r²SCAN+rVV10 force constants by finite differences in our DFT code (8 atoms): 80 s on 8 vCPUs (AMD EPYC)."]}